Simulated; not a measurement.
{"formula": "Bi2CdS4", "space_group": "C2/m", "property": "relaxed structure and ground state", "method": {"name": "AM05", "program": "VASP 6.6.1", "in_general": "The crystal is relaxed with density functional theory in VASP, a plane-wave PAW code, using AM05, a GGA functional, with spin. DFT starts from a learned potential's guess (PET-MAD or PET-OMat) where that lies near the starting structure, and from the starting structure too where the guess goes far. A few collinear magnetic orders are tried wherever a moment survives, and the relaxation keeps the starting symmetry unless such an order lowers it. All this is at 0 K, for perfectly ordered crystals, without zero-point energy, spin–orbit coupling, a Hubbard U or long-range dispersion forces. VASP gives the energies, forces and stresses, and our own optimiser moves the atoms and the cell, with the stress corrected for the finite cutoff.", "caveats": ["Spin–orbit coupling, which is left out, may narrow or close this gap. In our tests on 266 insulators with bismuth, pooled over methods from PBE and r²SCAN to hybrids and G₀W₀, it took 0.45 eV off the gap in the median, and up to 1.7."]}, "values": {"volume_Å3_per_atom": 24.44, "density_g_per_cm3": 6.39, "band_gap_eV": 1.35, "least_direct_gap_eV": 1.5, "magnetic_order": "none"}, "structure": {"cell": {"a": 13.074, "b": 3.969, "c": 14.673, "beta": 116}, "sites": [["Bi", "4i", 0.2164, 0, 0.3686], ["Bi", "4i", 0.3468, 0, 0.1391], ["Cd", "2a", 0, 0, 0], ["Cd", "2c", 0, 0, 0.5], ["S", "4i", 0.0031, 0, 0.1738], ["S", "4i", 0.1725, 0, 0.6797], ["S", "4i", 0.3339, 0, 0.956], ["S", "4i", 0.3898, 0, 0.5542]], "relaxed_in": "AM05", "starting_structure": "a calculated one from the Open Quantum Materials Database", "before_relaxation": {"space_group": "C2/m", "cell": {"a": 13.383, "b": 4.022, "c": 14.665, "beta": 116.51}, "sites": [["Bi", "4i", 0.2178, 0, 0.3686], ["Bi", "4i", 0.3482, 0, 0.1395], ["Cd", "2a", 0, 0, 0], ["Cd", "2c", 0, 0, 0.5], ["S", "4i", 0.0026, 0, 0.1753], ["S", "4i", 0.1722, 0, 0.6798], ["S", "4i", 0.332, 0, 0.9537], ["S", "4i", 0.389, 0, 0.5576]]}}, "notes_on_the_results": {"notes": ["Relaxed Bi₂CdS₄: space group C2/m, 14 atoms in the primitive cell, 24.44 Å³ per atom, 6.39 g/cm³", "Neighbours: Bi1 has 6 S at 2.67 to 2.99 Å [BiS₆ octahedron, uneven bonds, angles 86 to 98°]. Bi2 has 7 S (5 at 2.62 to 2.93 and 2 at 3.41 Å). Cd1 and Cd2 have 6 S at 2.53 to 2.80 Å [CdS₆ octahedron, uneven bonds, angles 84 to 96°]. S1 has 1 Cd at 2.53 Å and 3 Bi (2 at 2.73 and 1 at 2.99 Å). S2 has 1 Cd at 2.61 Å and 4 Bi (2 at 2.73 and 2 at 3.41 Å). S3 and S4 have 3 Bi at 2.62 to 2.93 Å and 2 Cd at 2.77 to 2.80 Å. The shortest Bi–Cd distance is 3.89 Å, Bi–Bi 3.97 Å and Cd–Cd 3.97 Å.", "Elemental S couldn't be calculated in AM05, so there is no formation energy.", "Magnetism: no moments survive from a start with parallel spins.", "Band gap (AM05): 1.35 eV, indirect, from a point near k = (0, 0.31, 0) to a point near k = (0.67, 0, 0.03). The least direct gap is 1.50 eV, at a point near k = (0.66, 0, −0.02). Spin–orbit coupling, which is left out, may narrow or close this gap. In our tests on 266 insulators with bismuth, pooled over methods from PBE and r²SCAN to hybrids and G₀W₀, it took 0.45 eV off the gap in the median, and up to 1.7. Here k is in the reciprocal axes of the conventional cell."]}, "run_times": {"this_calculation": ["The learned potential PET-MAD, first guess at the structure, which DFT may not use (14 atoms): 14 s on 4 vCPUs (AMD EPYC).", "VASP, AM05 single point (14 atoms, 25 k-points, spin-polarised, light settings): 1.9 min on 16 vCPUs (AMD EPYC).", "The learned potential PET-OMat, finite-difference Hessian to precondition DFT's relaxation, 2 runs (14 atoms): 9 to 13 s each on 4 vCPUs (Intel Xeon).", "VASP, AM05 relaxation, 2 runs (14 atoms): 5.6 min (25 k-points, 5 steps) and 6.3 min (80 k-points, 4 steps) on 16 vCPUs.", "VASP, AM05 single point with band energies (14 atoms, 36 k-points, bands at 202 k-points): 11 min on 16 vCPUs (AMD EPYC).", "Together these used 6.8 vCPU-hours."]}}